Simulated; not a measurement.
{"formula": "ZrRhBi", "space_group": "F-43m", "property": "infrared spectrum", "method": {"name": "r²SCAN, from the harmonic vibrations at Γ and the Born charges", "program": "dft", "known_error": "In our tests of r²SCAN on 200 measured infrared and Raman lines of 41 crystals, half of the frequencies were within 1.6% and nine in ten within 7%, soft ones worst, but no intensity was compared with a measurement."}, "notes": ["By symmetry, the optical modes are 2T2, seen in both Raman and infrared spectra.", "The lines are at their harmonic, transverse frequencies. Stability away from Γ wasn't calculated. Intensities are areas, averaged over directions and for a mole of the formula as it's written. A relative one has the largest as 100. Only the main shares of the kinetic energy are given.", "The values leave out spin–orbit coupling."], "caution": "The crystal's structure or ground state is in some doubt; see the notes after the results.", "structure": {"cell": {"a": 6.406}, "sites": [["Zr", "4a", 0, 0, 0], ["Rh", "4c", 0.25, 0.25, 0.25], ["Bi", "4b", 0.5, 0.5, 0.5]], "relaxed_in": "r²SCAN", "starting_structure": "a calculated one, made by putting other elements into a structure from the Materials Project or the Crystallography Open Database and relaxing it with the learned potential PET-OMat"}, "values": {"infrared_active_lines": 2, "strongest_line_cm-1": 192, "its_intensity_km_per_mol": 955, "total_intensity_km_per_mol": 976, "highest_polar_longitudinal_frequency_cm-1": 226, "lines": [{"frequency_cm-1": 159, "symmetry": "T2", "relative_intensity": 2, "raman_active": true, "kinetic_energy": "Bi 47%, Zr 34%, Rh 18%"}, {"frequency_cm-1": 192, "symmetry": "T2", "relative_intensity": 100, "raman_active": true, "kinetic_energy": "Rh 56%, Zr 43%"}]}, "ground_state": {"method": "r²SCAN", "program": "dft", "energy_above_hull_meV_per_atom": 0, "magnetic_order": "none"}, "notes_on_the_results": {"notes": ["The Born charges, as means over directions and each element's atoms, are 3.10 for Zr, −4.71 for Rh and 1.61 for Bi. A flat surface's strongest phonon polariton, at which the permittivity is −1, lies at 224 cm⁻¹.", "The remaining notes are on the crystal's structure and ground state.", "Spin–orbit coupling narrows the gap in r²SCAN little, if at all. In our tests on such compounds of Pb, Bi or Po, that gap was typically 20 to 30% narrower than HSE06's, which may itself be too wide."]}, "run_times": {"this_property": ["r²SCAN DFPT Γ-point phonons, permittivity and Born charges with their ground state (3 atoms, 7×7×7 k-mesh, further k-points of its own for the field's response): 22 s on 4 vCPUs (Intel Xeon 6975P-C)."]}}